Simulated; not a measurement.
{"formula": "Rb2(O2)F6", "space_group": "P1", "property": "band gap", "method": {"name": "HSE06, without phonons or spin–orbit coupling, but for the values that name the coupling", "program": "dft", "known_error": "In our tests on 150 semiconductors to which it gave 1 to 4 eV, HSE06 missed the measured gap by 0.3 eV on average, and was up to about 1 eV too narrow in ionic ones."}, "notes": ["Coordinates of k are in the reciprocal axes of the conventional cell.", "The remaining notes are on the crystal's structure and ground state.", "DFT overbinds the F₃⁻ ion. In our test of the free ion, F⁻ and F₂ bind by 1.03 eV in CCSD(T), but by 1.76 in r²SCAN and 1.24 in HSE06. So a crystal that holds it can seem more stable than it is, by about that difference for each ion. In our tests on three salts of Br₃⁻ and I₃⁻, which are measured from the solid halogens, r²SCAN and HSE06 differed by under 0.1 eV, against 0.6 to 0.7 for those of F₃⁻."], "caution": "The crystal's structure or ground state is in some doubt; see the notes after the results.", "structure": {"cell": {"a": 5.248, "b": 5.736, "c": 6.447, "alpha": 69.37, "beta": 89.7, "gamma": 87.97}, "sites": [["Rb", "1a", 0, 0, 0], ["Rb", "1a", 0.5001, 0.4174, 0.2389], ["O", "1a", 0.5581, 0.8075, 0.5992], ["O", "1a", 0.7231, 0.6569, 0.639], ["F", "1a", 0.0141, 0.2276, 0.3341], ["F", "1a", 0.0477, 0.9946, 0.5672], ["F", "1a", 0.5138, 0.9034, 0.272], ["F", "1a", 0.6054, 0.3709, 0.7162], ["F", "1a", 0.4992, 0.8604, 0.8616], ["F", "1a", 0.9934, 0.4797, 0.0686]], "relaxed_in": "r²SCAN", "starting_structure": "a calculated one from the Open Quantum Materials Database"}, "values": {"band_gap_eV": 2.85, "gap_type": "direct", "valence_top_at": "zone-boundary point k = (0, 0, 0.5)", "conduction_bottom_at": "zone-boundary point k = (0, 0, 0.5)", "least_direct_gap_eV": 2.85, "band_gap_with_spin_orbit_eV": 2.85}, "ground_state": {"method": "r²SCAN", "program": "dft", "energy_above_hull_meV_per_atom": 27, "band_gap_eV": 1.87, "magnetic_order": "none"}, "notes_on_the_results": {"notes": ["The valence bands are as high at the zone-boundary point k = (0, 0.5, 0.5), to within 0.01 eV.", "Spin–orbit coupling doesn't change the gap in r²SCAN on this structure, and so is taken not to change HSE06's.", "The remaining notes are on the crystal's structure and ground state.", "The crystal's relaxation moved far from the starting structure."]}, "run_times": {"this_property": ["HSE06 single point with band energies (10 atoms, 60 k-points, bands at 9 k-points): 12 s on 16 vCPUs (AMD EPYC).", "r²SCAN+SOC single point with band energies (10 atoms, 60 k-points, with a search for the band edges over many further k-points): 17 s on 16 vCPUs (AMD EPYC).", "Together these used 7.7 vCPU-minutes.", "Of these, the runs added for a study of the band edges with spin–orbit coupling (methods run: r²SCAN+SOC) used 4.5 vCPU-minutes.", "A calculation may also rest on runs that weren't added for it."]}}